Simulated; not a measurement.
{"formula": "ZrMo2O8", "space_group": "Pmn2_1", "property": "band gap", "method": {"name": "HSE06, without phonons or spin–orbit coupling, but for the values that name the coupling", "program": "dft", "known_error": "In our tests on 35 oxides of early transition metals to which it gave over 4 eV, HSE06's gap was always wider than the measured one, mostly an edge of absorption, by 1.0 eV on average."}, "notes": ["Coordinates of k are in the reciprocal axes of the conventional cell.", "The remaining notes are on the crystal's structure and ground state.", "A real form can lie above another if it is made at high pressure or temperature. DFT can also misrank two forms, as r²SCAN puts rutile above anatase, and hcp Co above bcc."], "caution": "The crystal's structure or ground state is in some doubt; see the notes after the results.", "structure": {"cell": {"a": 5.908, "b": 7.34, "c": 9.195}, "sites": [["Zr", "2a", 0, 0.2389, 0], ["Mo", "2a", 0, 0.0781, 0.4012], ["Mo", "2a", 0, 0.5459, 0.6759], ["O", "2a", 0, 0.127, 0.2119], ["O", "2a", 0, 0.2757, 0.4992], ["O", "2a", 0, 0.3495, 0.7952], ["O", "2a", 0, 0.724, 0.7926], ["O", "4b", 0.2433, 0.9454, 0.447], ["O", "4b", 0.2455, 0.4197, 0.0725]], "relaxed_in": "r²SCAN", "starting_structure": "a calculated one from the Materials Project"}, "values": {"band_gap_eV": 4.63, "gap_type": "indirect", "valence_top_at": "zone-boundary point k = (0.5, 0, 0.5)", "conduction_bottom_at": "zone-boundary point k = (0, 0.5, 0)", "least_direct_gap_eV": 4.78, "least_direct_gap_at": "zone-boundary point k = (0, 0.5, 0)", "band_gap_with_spin_orbit_eV": 4.63}, "ground_state": {"method": "r²SCAN", "program": "dft", "energy_above_hull_meV_per_atom": 8, "band_gap_eV": 3.62, "magnetic_order": "none"}, "notes_on_the_results": {"notes": ["Spin–orbit coupling doesn't change the gap in r²SCAN on this structure, and so is taken not to change HSE06's.", "The remaining notes are on the crystal's structure and ground state.", "The crystal lies 8 meV per atom above another structure of this formula, a measured one (COD 1540280) in space group C2/c."]}, "run_times": {"this_property": ["HSE06 single point with band energies (22 atoms, 18 k-points, bands at 4 k-points): 70 s on 16 vCPUs (AMD EPYC).", "r²SCAN+SOC single point with band energies (22 atoms, 24 k-points, with a search for the band edges): 6.0 min on 16 vCPUs (AMD EPYC).", "Together these used 1.9 vCPU-hours.", "Of these, the runs added for a study of the band edges with spin–orbit coupling used 97 vCPU-minutes."]}}